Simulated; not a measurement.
{"formula": "WAs2", "space_group": "C2/m", "property": "optical response and colour of a metal", "method": {"name": "r²SCAN", "program": "dft", "known_error": "In our tests on 21 metals, its reflectance near 633 nm missed the measured one by 4 percentage points in the median, but by 19 to 28 in copper, TiN and AuAl₂, and in an earlier test by 38 in VN."}, "notes": ["The spectrum is that of independent particles, without local fields or spin–orbit coupling. The free electrons' damping isn't calculated, but taken as 0.1 eV. The transitions between bands are smeared by 0.1 eV, and their lifetimes, which would smooth peaks and dips, are left out.", "A reflectance is a flat surface's at normal incidence, and the colour is that of its mirror reflection in daylight. They and ε are means over polarisations. The film is free-standing and has that mean ε, and the sunlight is AM1.5G. The sphere is far smaller than the wavelength, and a value for a range is a mean over photon energy.", "The lowest plasmon is taken as the first energy at which ε₁ rises through zero with an ε₂ under 2, or under 5 if that zero is sharp."], "caution": "The crystal's structure or ground state is in some doubt; see the notes after the results.", "structure": {"cell": {"a": 9.072, "b": 3.35, "c": 7.711, "beta": 119.38}, "sites": [["W", "4i", 0.1527, 0, 0.2014], ["As", "4i", 0.1454, 0, 0.5321], ["As", "4i", 0.4036, 0, 0.1072]], "relaxed_in": "r²SCAN", "starting_structure": "a calculated one from the Materials Project"}, "values": {"unscreened_plasma_energy_of_free_electrons_eV": 3.08, "least_unscreened_plasma_energy_over_polarisations_eV": 2.24, "polarisation_of_plasmon_and_onset": "in the direction in which the crystal conducts best", "lowest_plasmon_eV": null, "interband_onset_eV": null, "reflectance_percent": {"450 nm": 45, "550 nm": 45, "633 nm": 45, "650 nm": 45}, "permittivity_at_633_nm": {"ε1": 16, "ε2": 16}, "interband_ε2": {"0.5 eV": 41, "0.75 eV": 22, "1 eV": 21, "1.25 eV": 16, "1.5 eV": 11, "2 eV": 16, "3 eV": 18, "5 eV": 20}, "colour_CIELAB": {"L*": 73, "a*": 0, "b*": 1, "C*": 1}, "sunlight_absorbed_by_an_opaque_piece_percent": 53, "daylight_through_a_10_nm_film_percent": 25, "width_of_hyperbolic_range_eV": 0.0, "absorption_of_a_small_sphere_in_water_um2_per_um3": {"400 to 700 nm": 7.5, "700 to 1350 nm": 4.6}, "mean_interband_ε2_from_800_to_2500_nm": 20}, "ground_state": {"method": "r²SCAN", "program": "dft", "energy_above_hull_meV_per_atom": 17, "magnetic_order": "none"}, "notes_on_the_results": {"notes": ["The free electrons' plasma energy is 3.08 eV (4.1 perpendicular to the ab plane, 2.6 along a and 2.2 along b). The plasmon is given for light polarised in the direction in which the crystal conducts best. That polarisation's ε₁ first rises through zero at 1.44 eV, but with an ε₂ of 11 that is too damped to count as a plasmon. That polarisation has no plasmon up to 22 eV.", "Up to 8 eV, the mean ε₂ of the transitions between bands has local peaks of 46 at 0.4 eV and 22 at 4.3 eV. For light polarised in the direction in which the crystal conducts best, the ε₂ of the transitions between bands is already over 1 at 0.3 eV, the lowest energy that is looked at, so no onset is given.", "At 633 nm, depending on the polarisation, the reflectance runs from 41 to 50%, a contrast of 9 points.", "Between 0.5 and 5 eV, a small sphere of it in water absorbs with its most prominent peak at 1.44 eV, where its cross-section for each volume is 6.6 μm² per μm³ and ε is −0.12 + 11i for the polarisation that absorbs most. By 5 eV that cross-section has risen further, to 26. The sphere's plasmon needs ε₁ near −3.5 and a small ε₂.", "From 4.38 eV to 5.34 eV, ε₁ is negative for one polarisation and positive for another, and that is the widest of several such stretches. But to count as hyperbolic it has to be larger in size than ε₂ in both, and no such range is 0.05 eV wide. Within that stretch it comes nearest at 4.94 eV, where ε is −2.3 + 19i nearly perpendicular to the bc plane and 2.4 + 19i at 10° from c.", "The remaining notes are on the crystal's structure and ground state.", "Learned potentials relaxed some other structures of this formula and put them higher, and DFT didn't calculate them, so one may still be lower."]}, "run_times": {"this_property": ["r²SCAN single point with independent-particle optics (6 atoms, 675 k-points, 41 empty bands): 11 min on 4 vCPUs (AMD EPYC)."]}}